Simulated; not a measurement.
{"material": "amorphous C₅₁H₄₉ at 1.626 g/cm³", "nominal_atomic_percent": {"C": 51.0, "H": 49.0}, "how_its_cells_were_made": "Learned potentials (NEPs) cooled 6 melts of about 151 atoms (starting temperature 4000 K) at 8.8 to 35 K/ps, at the stated density. Of several coolings of each, the amorphous one of lowest energy was annealed by the learned potential PET-MAD. The amorphous ones were 6 from NEP89. VASP, in r²SCAN+rVV10 without spin, then relaxed each glass's atoms at 0 K. Springs hindered gas molecules from forming while it was hot. The density is an input. So fast a quench leaves far more dangling bonds than a real film has, and the composition may really crystallise or unmix.", "remarks": ["Some of these results are doubtful; see the notes after them."], "cells": 6, "density": {"method": "It's an input.", "g_per_cm3": 1.63}, "pressure": {"method": "The static pressure at that density, in r²SCAN+rVV10 by our DFT code.", "known_error": "It was within 1.5 GPa of VASP's in 19 films. It depends on the quench, and isn't a prediction of a deposited film's stress.", "gpa": 5.9}, "thermal_conductivity": {"method": "Calculated by the harmonic theory of Allen and Feldman, in r²SCAN+rVV10 without spin, by our plane-wave PAW DFT code. That relaxed each cell's atoms again at its volume, to 0.003 eV/Å, and found its force constants by perturbation theory, at 500 eV and the k-point (¼, ¼, ¼). They were interpolated to 4×4×4 wavevectors. The long-ranged forces of the Born charges are left out in every cell, where the filled and empty levels at that k-point, which may be a defect's, lie within 0.5 eV, and the levels there are smeared by 0.05 eV. A mode's diffusivity sums its couplings to the others by the heat flux, and we gave that sum's delta function a Gaussian's standard deviation of 2.4 to 2.5 meV, which is four spacings of the lower half of the modes. The modes have Bose–Einstein statistics, and the structure is frozen at every temperature. Anharmonicity, the long free paths of sound waves, any electrons' heat and a film's interfaces are left out.", "known_error": "It failed its check, and can read far too low. For 17 films of silicon nitride, silicon and carbon at room temperature, it gave a median 0.7 of the measured value, and 0.4 to 1.0 for eight in ten. It told them apart no better than one constant does. Hydrogenated silicon came out at a third of the measured value, and a bulk diamond-like carbon at under a tenth. Three carbon films read 0.8 to 1.5 at room temperature, and 0.4 to 0.9 at 100 K.", "numerical_tests": "In tests on ten networks' cells, more k-points moved the value at 300 K by 1% or less, and the Born charges' forces by up to 3%. Twice the atoms raised silicon's by 11%. VASP's force constants, with our own sum, agreed within about 1% in one cell.", "cautions": ["Some of these results are doubtful; see the notes after them."], "at_300_k_w_per_m_k": 0.826, "its_standard_error_over_the_cells": 0.03, "by_cell_at_300_k_w_per_m_k": {"1": 0.946, "2": 0.711, "3": 0.832, "4": 0.855, "5": 0.766, "6": 0.843}, "thermal_diffusivity_at_300_k_mm2_per_s": 0.453, "by_temperature_w_per_m_k": {"100 K": 0.365, "150 K": 0.522, "200 K": 0.645, "250 K": 0.744, "300 K": 0.826, "400 K": 0.95, "500 K": 1.04, "600 K": 1.1}, "notes_on_the_results": {"cautions": ["In cell 1, halving or doubling the Gaussian changes the value at 100 K by 11%."]}}, "minimum_thermal_conductivity": {"method": "Cahill and Pohl's formula, for comparison, with the speeds of sound from Voigt's averages of VASP's r²SCAN+rVV10 elastic constants. For those a learned potential proposed how the ions follow a strain.", "known_error": "For 17 films, the value at 300 K was a median 0.75 of the measured one, and 0.55 to 1.5 for eight in ten. It told them apart no better than one constant does.", "longitudinal_and_transverse_speeds_km_per_s": [8.03, 4.05], "at_300_k_w_per_m_k": 1.7, "at_high_temperature_w_per_m_k": 2.5}, "thermodynamics": {"method": "Our harmonic sums over the same r²SCAN+rVV10 modes of our DFT code, at constant volume.", "known_error": "They weren't checked against measurements. They leave out anharmonicity, expansion, the glass transition and the configurational entropy.", "heat_capacity_j_per_g_k": {"100 K": 0.308, "150 K": 0.515, "200 K": 0.716, "250 K": 0.918, "300 K": 1.12, "400 K": 1.51, "500 K": 1.85, "600 K": 2.12}, "vibrational_entropy_at_300_k_j_per_k_and_mole_of_atoms": 5.9, "zero_point_energy_mev_per_atom": 236.0}, "vibrations": {"method": "Our sums over the same harmonic r²SCAN+rVV10 modes and Allen–Feldman diffusivities of our DFT code, with the cells pooled. A participation ratio is 1 where all atoms share a mode's energy equally.", "known_error": "They weren't checked against measurements. In four cells of various glasses, VASP's wavenumbers agreed within about 5 cm⁻¹ (root mean square). So small a cell describes the lowest band poorly, and overstates a localised mode's participation ratio.", "columns": ["per cent of the modes", "their mean diffusivity in mm²/s", "per cent of the conductivity at 300 K", "their mean participation ratio at Γ"], "by_wavenumber_per_cm": {"0 to 200": [6.4, 0.863, 40.0, 0.28], "200 to 400": [10.7, 0.468, 31.4, 0.33], "400 to 600": [8.7, 0.391, 16.2, 0.32], "600 to 800": [7.7, 0.279, 6.9, 0.26], "800 to 1000": [9.6, 0.155, 2.9, 0.22], "1000 to 1200": [11.2, 0.121, 1.5, 0.22], "1200 to 1400": [15.0, 0.103, 0.9, 0.18], "1400 to 1600": [12.0, 0.075, 0.3, 0.13], "1600 to 1800": [2.2, 0.019, 0.0, 0.04], "2800 to 3000": [1.1, 0.002, 0.0, 0.01], "3000 to 3200": [12.6, 0.004, 0.0, 0.02], "3200 to 3400": [2.7, 0.003, 0.0, 0.01]}}, "notes_on_the_results": {"remarks": ["The cells together hold free molecules, which a real film might lose: 1 CH4."]}, "run_times": ["r²SCAN+rVV10 relaxation, perturbation theory and Allen–Feldman sums in our DFT code, 6 runs (151 atoms): 492 to 796 s each on 16 vCPUs (AMD EPYC)."]}